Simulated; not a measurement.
{"formula": "Na2PuCuSb2", "space_group": "Pmc2_1", "property": "magnetic ground state among collinear orders", "method": {"name": "r²SCAN+rVV10", "program": "dft", "known_error": "On compounds of Ce, Yb and the actinides in our tests, it told rightly whether a magnet has a net moment or is an antiferromagnet in 29 of 41, and gave moments to 30 of 43 that have no magnetic order."}, "notes": ["The moments are spins alone, and a site's is that within a sphere whose radius is about 0.4 of its atom's shortest bond.", "A label such as Sb1 counts that element's sites, in the structure's order.", "The values with spin–orbit coupling rest on a further run, with no atom moved and the spins started along c. All the others leave it out. A small change in an actinide's spin doesn't show that the coupling matters little.", "A partly filled 5f shell has several states in r²SCAN, and a calculation can end in one that is up to 0.1 eV per atom above the lowest, with another gap and another ranking of the magnetic orders.", "The moments on plutonium are the spins alone, without the orbital moment, which opposes the spin and is usually as large or larger. The real moments on plutonium, and their order, may be quite different, or they may vanish. With five 5f electrons plutonium's real moment is about 1 μB at most, and with six it is zero, so a larger spin here doesn't mean a larger real moment.", "DFT can miss strong correlation in the 5f bands of plutonium, so the real states at the Fermi level may be quite different.", "r²SCAN+rVV10 can give a metal moments that are too large, or that the real one lacks, and can choose the wrong order."], "caution": "Some of these results are doubtful; see the notes after them.", "values": {"magnetic_order": "antiferromagnetic", "kind_of_order_is_decided_in_this_method": true, "net_moment_μB_per_formula_unit": 0.0, "site_moments_μB": {"Pu": [4.98, -4.98], "Cu": [0.04, -0.04], "Sb1": [0.05, -0.05], "Sb2": [0.1, -0.1]}, "with_spin_orbit": {"sizes_of_spin_moments_μB": {"Pu": 4.75}}, "without_it_on_the_same_k_points": {"sizes_of_spin_moments_μB": {"Pu": 4.98}}, "list_of_orders": [{"order": "the ground state's order (spins opposed in none of the Pu–Pu pairs at 3.81 Å, none at 4.59 Å and all at 8.67 Å)", "energy_meV_per_magnetic_atom": -4.4}, {"order": "parallel spins", "energy_meV_per_magnetic_atom": 0}, {"order": "spins opposed in none of the Pu–Pu pairs at 3.81 Å, all at 4.59 Å and all at 8.67 Å", "energy_meV_per_magnetic_atom": 9.1}, {"order": "spins opposed in none of the Pu–Pu pairs at 3.81 Å, all at 4.59 Å and none at 8.67 Å", "energy_meV_per_magnetic_atom": 11.8}, {"order": "spins opposed in all of the Pu–Pu pairs at 3.81 Å, none at 4.59 Å and all at 8.67 Å", "energy_meV_per_magnetic_atom": 45}]}, "structure": {"cell": {"a": 4.586, "b": 8.668, "c": 7.525}, "sites": [["Na", "2a", 0, 0.147, 0], ["Na", "2b", 0.5, 0.0805, 0.3282], ["Pu", "2a", 0, 0.467, 0.3328], ["Cu", "2b", 0.5, 0.3309, 0.6906], ["Sb", "2a", 0, 0.1914, 0.6006], ["Sb", "2b", 0.5, 0.3756, 0.0588]], "relaxed_in": "r²SCAN+rVV10", "starting_structure": "a calculated one from the Alexandria database"}, "ground_state": {"method": "r²SCAN+rVV10", "program": "dft", "energy_above_hull_meV_per_atom": 56}, "notes_on_the_results": {"notes": ["By their coarse meshes of k-points, the list's energies can be several meV off.", "Spins are parallel out to 7.52 Å, and opposed in all of the Pu–Pu pairs at 8.67 Å and in none at 8.81 Å. The spins form alternating (010) layers, 8.7 Å apart.", "This is the lowest state found from 13 collinear starts. The list's distances and energies, per Pu, are from rougher runs with fewer k-points, on the structure relaxed from parallel spins. With the full k-points, and relaxed only where that promised a gain, this state lies 4.6 meV per Pu below parallel spins. Relaxing this order promised next to no gain, so its structure is the one to which the parallel start relaxed. The list leaves out further states, from +24 up.", "The ground state's bands, in r²SCAN+rVV10, touch or overlap only slightly, and that functional can close a real gap."]}}